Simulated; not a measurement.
{"series": "XPS shifts: oxygen vacancies in amorphous In–Ga–Zn oxides with Ga:Zn = 1:1", "what_changes": "In's share of the cations, and the rate of cooling where the members' names differ in it", "about": "These values are gathered from the members' own records, and the series may have further members that aren't given here. A pair of members is compared in the methods that have both. The methods disagree on it if two put it in opposite orders, each by more than any stated margin, and it's otherwise too close to tell if one is within that margin. Signs are counted likewise. A percentage is null where the mean size is within the margin. Agreement between methods doesn't show that they're right.", "quantities": [{"quantity": "the mean over a film of the Ga 2p shift of a metal with a share of the trapped electrons at charge 0, with the hole, in eV", "methods_and_checks": ["Plane-wave PAW DFT in VASP 6.6.1, with the potentials In_d, Ga_d_GW, Zn, O and H, at 450 eV, in a periodic amorphous cell of about 72 metal atoms, made self-consistent at the one k-point (¼, ¼, ¼). Each run begins with a rough one in PBEsol, which in a charged cell gives a BRMIX warning, as it starts from neutral atoms. Every run is a single point at a structure that r²SCAN relaxed in our DFT code, in a cell that a learned potential had quenched. A defect's structure is a minimum from a search about one site. It needn't be the lowest there, nor its charge the stable one. The cell has one defect for about 100 O, and a uniform background cancels any charge. Its O are matched to the perfect film's by the least movement, which also names any vacant site, and a distance from the defect is from the nearest of that site and its H. r²SCAN and LAK are meta-GGAs, and HSE06 is a screened hybrid. A shift is a core electron's binding energy, as XPS sees it, less its element's mean in the perfect cell. An initial-state shift has no hole, and is that of the depth of r²SCAN's 1s level, for the metals too. A shift with the hole comes from the cost in total energy of taking an electron from one atom's O 1s, In 3d, Ga 2p or Zn 2p shell and out of the cell, while the valence electrons relax, without spin, and the atoms and the other core electrons are held. That cost less the 1s level's depth is set against its mean over eight O, or two atoms of that metal, drawn at random from the perfect cell, and the difference is added to the initial-state shift. A defect's cell is aligned with the perfect one on the levels of the half of the atoms that lie furthest from the defect. The atoms described are any hydroxyl's O, the nearest metal to any H on metal and, where electrons are trapped, the nearby metal or pair of metals whose spheres gain most s electrons in r²SCAN. Beside an H, those must also match the metals that hold the electrons in our DFT code. If that leaves no O or no metal, the most changed one is added, which is that within 4 Å whose 1s level the defect moves most, up or down. In, Ga and Zn count as bonded to O within 2.65, 2.35 and 2.5 Å, and to H within 2.45, 2.2 and 2.25, and H to O within 1.3. An initial-state shift can have the wrong sign beside a defect: in our first 450 or so defects, r²SCAN's hole added 0.4 to 1.0 eV at a hydroxyl, and took 0.3 to 1.0 eV from a metal with trapped electrons, 0.2 ± 0.1 from a hydride's metal and 0.1 ± 0.2 from an O beside a vacancy. Beside a charged defect that was alone, with no free carriers, the shifts would be roughly 0.2 eV higher for each positive charge and lower for each negative one, which can be 100% of them, and that isn't added. The few drawn atoms leave the zero of the shifts with a hole unsure by about 0.04 eV, or 8% of a shift of 0.5 eV. In five defects' cells, a cutoff of 600 eV or four k-points moved r²SCAN's shifts by at most 0.01 eV, or 2% of their mean size. Between gases, such shifts were within about 5% of those of PySCF with all electrons, though each metal had only two or three gases. No larger cell was tried, and no second code has repeated a film. Against hydroxyls' measured O 1s shifts in eight crystalline hydroxides and oxyhydroxides, r²SCAN's were 14% (0.16 eV) off on average, mostly too small, which passes our bar of 25%. LAK's and HSE06's were 12% off. In amorphous InGaZnO₄, ZnGa₂O₄ and ZnAl₂O₄, seven separations of O 1s from a metal's line, less the same in that metal's own oxide, were 92% (0.23 eV) off in r²SCAN, which misses that bar, though the sources themselves scatter by 0.1 to 0.3 eV. The shifts of metal–metal bonds in GaSe and InSe had the right sign and were 33% too small, but are too few for a test. No shift at a vacancy or a hydride was checked. Sites with no such form, which can be most of them, give no value. Two sites that lead to one form count once, and a quantity is over those that have it in all its methods. The methods share their atoms, so they can agree on a difference that is only the sample's scatter."], "members": [{"member": "In:Ga:Zn = 0:1:1, cooled at 10 K/ps", "note": "Over 38 values, with a standard error of about 0.04. In 5, the form leaves a lasting rearrangement of the film.", "r²SCAN": -0.31, "LAK": -0.31, "HSE06": -0.34}, {"member": "In:Ga:Zn = 1:1:1, cooled at 10 K/ps", "note": "Over 36 values, with a standard error of about 0.05. In 5, the form leaves a lasting rearrangement of the film. In 3, the form is shallow in r²SCAN, and may ionise in a larger cell.", "LAK": -0.46, "HSE06": -0.47}, {"member": "In:Ga:Zn = 2:1:1, cooled at 10 K/ps", "note": "Over 21 values, with a standard error of about 0.05. In 1, the form is shallow in r²SCAN, and may ionise in a larger cell.", "r²SCAN": -0.28, "LAK": -0.3, "HSE06": -0.3}, {"member": "In:Ga:Zn = 3:1:1, cooled at 10 K/ps", "note": "Over 10 values, with a standard error of about 0.09. In 3, the form is shallow in r²SCAN, and may ionise in a larger cell. In 1, the form lies over another that a wider search found at its site. In 1, the form leaves a lasting rearrangement of the film.", "r²SCAN": -0.31, "LAK": -0.34, "HSE06": -0.33}, {"member": "In:Ga:Zn = 4:1:1, cooled at 10 K/ps", "note": "Over 8 values, with a standard error of about 0.09. In 1, the form relaxes to another structure in HSE06. In 1, the form lies over another that a wider search found at its site.", "LAK": -0.44}, {"member": "In:Ga:Zn = 10:1:1, cooled at 30 K/ps", "note": "Over 7 values, with a standard error of about 0.14. In 2, the form is shallow in r²SCAN, and may ionise in a larger cell. In 1, the form leaves a lasting rearrangement of the film. In 1, the form relaxes to another structure in HSE06."}]}, {"quantity": "the mean over a film of the Ga 2p shift of the most changed metal within 4 Å at charge +2, with the hole, in eV", "methods_and_checks": ["Plane-wave PAW DFT in VASP 6.6.1, with the potentials In_d, Ga_d_GW, Zn, O and H, at 450 eV, in a periodic amorphous cell of about 72 metal atoms, made self-consistent at the one k-point (¼, ¼, ¼). Each run begins with a rough one in PBEsol, which in a charged cell gives a BRMIX warning, as it starts from neutral atoms. Every run is a single point at a structure that r²SCAN relaxed in our DFT code, in a cell that a learned potential had quenched. A defect's structure is a minimum from a search about one site. It needn't be the lowest there, nor its charge the stable one. The cell has one defect for about 100 O, and a uniform background cancels any charge. Its O are matched to the perfect film's by the least movement, which also names any vacant site, and a distance from the defect is from the nearest of that site and its H. r²SCAN and LAK are meta-GGAs, and HSE06 is a screened hybrid. A shift is a core electron's binding energy, as XPS sees it, less its element's mean in the perfect cell. An initial-state shift has no hole, and is that of the depth of r²SCAN's 1s level, for the metals too. A shift with the hole comes from the cost in total energy of taking an electron from one atom's O 1s, In 3d, Ga 2p or Zn 2p shell and out of the cell, while the valence electrons relax, without spin, and the atoms and the other core electrons are held. That cost less the 1s level's depth is set against its mean over eight O, or two atoms of that metal, drawn at random from the perfect cell, and the difference is added to the initial-state shift. A defect's cell is aligned with the perfect one on the levels of the half of the atoms that lie furthest from the defect. The atoms described are any hydroxyl's O, the nearest metal to any H on metal and, where electrons are trapped, the nearby metal or pair of metals whose spheres gain most s electrons in r²SCAN. Beside an H, those must also match the metals that hold the electrons in our DFT code. If that leaves no O or no metal, the most changed one is added, which is that within 4 Å whose 1s level the defect moves most, up or down. In, Ga and Zn count as bonded to O within 2.65, 2.35 and 2.5 Å, and to H within 2.45, 2.2 and 2.25, and H to O within 1.3. An initial-state shift can have the wrong sign beside a defect: in our first 450 or so defects, r²SCAN's hole added 0.4 to 1.0 eV at a hydroxyl, and took 0.3 to 1.0 eV from a metal with trapped electrons, 0.2 ± 0.1 from a hydride's metal and 0.1 ± 0.2 from an O beside a vacancy. Beside a charged defect that was alone, with no free carriers, the shifts would be roughly 0.2 eV higher for each positive charge and lower for each negative one, which can be 100% of them, and that isn't added. The few drawn atoms leave the zero of the shifts with a hole unsure by about 0.04 eV, or 8% of a shift of 0.5 eV. In five defects' cells, a cutoff of 600 eV or four k-points moved r²SCAN's shifts by at most 0.01 eV, or 2% of their mean size. Between gases, such shifts were within about 5% of those of PySCF with all electrons, though each metal had only two or three gases. No larger cell was tried, and no second code has repeated a film. Against hydroxyls' measured O 1s shifts in eight crystalline hydroxides and oxyhydroxides, r²SCAN's were 14% (0.16 eV) off on average, mostly too small, which passes our bar of 25%. LAK's and HSE06's were 12% off. In amorphous InGaZnO₄, ZnGa₂O₄ and ZnAl₂O₄, seven separations of O 1s from a metal's line, less the same in that metal's own oxide, were 92% (0.23 eV) off in r²SCAN, which misses that bar, though the sources themselves scatter by 0.1 to 0.3 eV. The shifts of metal–metal bonds in GaSe and InSe had the right sign and were 33% too small, but are too few for a test. No shift at a vacancy or a hydride was checked. Sites with no such form, which can be most of them, give no value. Two sites that lead to one form count once, and a quantity is over those that have it in all its methods. The methods share their atoms, so they can agree on a difference that is only the sample's scatter."], "members": [{"member": "In:Ga:Zn = 0:1:1, cooled at 10 K/ps", "note": "Over 9 values, with a standard error of about 0.09. In 4, the form leaves a lasting rearrangement of the film. In 1, the form lies over another that a wider search found at its site.", "r²SCAN": 0.83, "LAK": 0.81, "HSE06": 0.91}, {"member": "In:Ga:Zn = 1:1:1, cooled at 10 K/ps", "note": "Over 11 values, with a standard error of about 0.12. In 5, the form leaves a lasting rearrangement of the film. In 1, the form lies over another that a wider search found at its site.", "r²SCAN": 0.49, "LAK": 0.49, "HSE06": 0.54}, {"member": "In:Ga:Zn = 2:1:1, cooled at 10 K/ps", "note": "Over 5 values, with a standard error of about 0.20. In 3, the form leaves a lasting rearrangement of the film. In 2, the form lies over another that a wider search found at its site."}]}, {"quantity": "the mean over a film of the O 1s shift of the most changed O within 4 Å at charge +2, with the hole, in eV", "methods_and_checks": ["Plane-wave PAW DFT in VASP 6.6.1, with the potentials In_d, Ga_d_GW, Zn, O and H, at 450 eV, in a periodic amorphous cell of about 72 metal atoms, made self-consistent at the one k-point (¼, ¼, ¼). Each run begins with a rough one in PBEsol, which in a charged cell gives a BRMIX warning, as it starts from neutral atoms. Every run is a single point at a structure that r²SCAN relaxed in our DFT code, in a cell that a learned potential had quenched. A defect's structure is a minimum from a search about one site. It needn't be the lowest there, nor its charge the stable one. The cell has one defect for about 100 O, and a uniform background cancels any charge. Its O are matched to the perfect film's by the least movement, which also names any vacant site, and a distance from the defect is from the nearest of that site and its H. r²SCAN and LAK are meta-GGAs, and HSE06 is a screened hybrid. A shift is a core electron's binding energy, as XPS sees it, less its element's mean in the perfect cell. An initial-state shift has no hole, and is that of the depth of r²SCAN's 1s level, for the metals too. A shift with the hole comes from the cost in total energy of taking an electron from one atom's O 1s, In 3d, Ga 2p or Zn 2p shell and out of the cell, while the valence electrons relax, without spin, and the atoms and the other core electrons are held. That cost less the 1s level's depth is set against its mean over eight O, or two atoms of that metal, drawn at random from the perfect cell, and the difference is added to the initial-state shift. A defect's cell is aligned with the perfect one on the levels of the half of the atoms that lie furthest from the defect. The atoms described are any hydroxyl's O, the nearest metal to any H on metal and, where electrons are trapped, the nearby metal or pair of metals whose spheres gain most s electrons in r²SCAN. Beside an H, those must also match the metals that hold the electrons in our DFT code. If that leaves no O or no metal, the most changed one is added, which is that within 4 Å whose 1s level the defect moves most, up or down. In, Ga and Zn count as bonded to O within 2.65, 2.35 and 2.5 Å, and to H within 2.45, 2.2 and 2.25, and H to O within 1.3. An initial-state shift can have the wrong sign beside a defect: in our first 450 or so defects, r²SCAN's hole added 0.4 to 1.0 eV at a hydroxyl, and took 0.3 to 1.0 eV from a metal with trapped electrons, 0.2 ± 0.1 from a hydride's metal and 0.1 ± 0.2 from an O beside a vacancy. Beside a charged defect that was alone, with no free carriers, the shifts would be roughly 0.2 eV higher for each positive charge and lower for each negative one, which can be 100% of them, and that isn't added. The few drawn atoms leave the zero of the shifts with a hole unsure by about 0.04 eV, or 8% of a shift of 0.5 eV. In five defects' cells, a cutoff of 600 eV or four k-points moved r²SCAN's shifts by at most 0.01 eV, or 2% of their mean size. Between gases, such shifts were within about 5% of those of PySCF with all electrons, though each metal had only two or three gases. No larger cell was tried, and no second code has repeated a film. Against hydroxyls' measured O 1s shifts in eight crystalline hydroxides and oxyhydroxides, r²SCAN's were 14% (0.16 eV) off on average, mostly too small, which passes our bar of 25%. LAK's and HSE06's were 12% off. In amorphous InGaZnO₄, ZnGa₂O₄ and ZnAl₂O₄, seven separations of O 1s from a metal's line, less the same in that metal's own oxide, were 92% (0.23 eV) off in r²SCAN, which misses that bar, though the sources themselves scatter by 0.1 to 0.3 eV. The shifts of metal–metal bonds in GaSe and InSe had the right sign and were 33% too small, but are too few for a test. No shift at a vacancy or a hydride was checked. Sites with no such form, which can be most of them, give no value. Two sites that lead to one form count once, and a quantity is over those that have it in all its methods. The methods share their atoms, so they can agree on a difference that is only the sample's scatter."], "members": [{"member": "In:Ga:Zn = 0:1:1, cooled at 10 K/ps", "note": "Over 36 values, with a standard error of about 0.10. In 19, the form leaves a lasting rearrangement of the film. In 8, the form lies over another that a wider search found at its site.", "LAK": 0.44, "HSE06": 0.46}, {"member": "In:Ga:Zn = 1:1:1, cooled at 10 K/ps", "note": "Over 71 values, with a standard error of about 0.05. In 12, the form lies over another that a wider search found at its site. In 19, the form leaves a lasting rearrangement of the film.", "r²SCAN": 0.36, "LAK": 0.37, "HSE06": 0.38}, {"member": "In:Ga:Zn = 2:1:1, cooled at 10 K/ps", "note": "Over 34 values, with a standard error of about 0.07. In 4, the form lies over another that a wider search found at its site. In 1, the form relaxes to another structure in HSE06. In 16, the form leaves a lasting rearrangement of the film.", "LAK": 0.4, "HSE06": 0.41}, {"member": "In:Ga:Zn = 3:1:1, cooled at 10 K/ps", "note": "Over 34 values, with a standard error of about 0.06. In 10, the form leaves a lasting rearrangement of the film. In 1, the form relaxes to another structure in HSE06. In 5, the form lies over another that a wider search found at its site.", "r²SCAN": 0.51, "LAK": 0.52, "HSE06": 0.53}, {"member": "In:Ga:Zn = 4:1:1, cooled at 10 K/ps", "note": "Over 31 values, with a standard error of about 0.08. In 14, the form leaves a lasting rearrangement of the film. In 5, the form lies over another that a wider search found at its site.", "r²SCAN": 0.35, "LAK": 0.37, "HSE06": 0.37}, {"member": "In:Ga:Zn = 10:1:1, cooled at 30 K/ps", "note": "Over 33 values, with a standard error of about 0.07. In 7, the form lies over another that a wider search found at its site. In 9, the form leaves a lasting rearrangement of the film. In 2, the form relaxes to another structure in HSE06.", "r²SCAN": 0.28, "LAK": 0.3, "HSE06": 0.29}]}, {"quantity": "the mean over a film of the O 1s shift of the most changed O within 4 Å at charge 0, with the hole, in eV", "methods_and_checks": ["Plane-wave PAW DFT in VASP 6.6.1, with the potentials In_d, Ga_d_GW, Zn, O and H, at 450 eV, in a periodic amorphous cell of about 72 metal atoms, made self-consistent at the one k-point (¼, ¼, ¼). Each run begins with a rough one in PBEsol, which in a charged cell gives a BRMIX warning, as it starts from neutral atoms. Every run is a single point at a structure that r²SCAN relaxed in our DFT code, in a cell that a learned potential had quenched. A defect's structure is a minimum from a search about one site. It needn't be the lowest there, nor its charge the stable one. The cell has one defect for about 100 O, and a uniform background cancels any charge. Its O are matched to the perfect film's by the least movement, which also names any vacant site, and a distance from the defect is from the nearest of that site and its H. r²SCAN and LAK are meta-GGAs, and HSE06 is a screened hybrid. A shift is a core electron's binding energy, as XPS sees it, less its element's mean in the perfect cell. An initial-state shift has no hole, and is that of the depth of r²SCAN's 1s level, for the metals too. A shift with the hole comes from the cost in total energy of taking an electron from one atom's O 1s, In 3d, Ga 2p or Zn 2p shell and out of the cell, while the valence electrons relax, without spin, and the atoms and the other core electrons are held. That cost less the 1s level's depth is set against its mean over eight O, or two atoms of that metal, drawn at random from the perfect cell, and the difference is added to the initial-state shift. A defect's cell is aligned with the perfect one on the levels of the half of the atoms that lie furthest from the defect. The atoms described are any hydroxyl's O, the nearest metal to any H on metal and, where electrons are trapped, the nearby metal or pair of metals whose spheres gain most s electrons in r²SCAN. Beside an H, those must also match the metals that hold the electrons in our DFT code. If that leaves no O or no metal, the most changed one is added, which is that within 4 Å whose 1s level the defect moves most, up or down. In, Ga and Zn count as bonded to O within 2.65, 2.35 and 2.5 Å, and to H within 2.45, 2.2 and 2.25, and H to O within 1.3. An initial-state shift can have the wrong sign beside a defect: in our first 450 or so defects, r²SCAN's hole added 0.4 to 1.0 eV at a hydroxyl, and took 0.3 to 1.0 eV from a metal with trapped electrons, 0.2 ± 0.1 from a hydride's metal and 0.1 ± 0.2 from an O beside a vacancy. Beside a charged defect that was alone, with no free carriers, the shifts would be roughly 0.2 eV higher for each positive charge and lower for each negative one, which can be 100% of them, and that isn't added. The few drawn atoms leave the zero of the shifts with a hole unsure by about 0.04 eV, or 8% of a shift of 0.5 eV. In five defects' cells, a cutoff of 600 eV or four k-points moved r²SCAN's shifts by at most 0.01 eV, or 2% of their mean size. Between gases, such shifts were within about 5% of those of PySCF with all electrons, though each metal had only two or three gases. No larger cell was tried, and no second code has repeated a film. Against hydroxyls' measured O 1s shifts in eight crystalline hydroxides and oxyhydroxides, r²SCAN's were 14% (0.16 eV) off on average, mostly too small, which passes our bar of 25%. LAK's and HSE06's were 12% off. In amorphous InGaZnO₄, ZnGa₂O₄ and ZnAl₂O₄, seven separations of O 1s from a metal's line, less the same in that metal's own oxide, were 92% (0.23 eV) off in r²SCAN, which misses that bar, though the sources themselves scatter by 0.1 to 0.3 eV. The shifts of metal–metal bonds in GaSe and InSe had the right sign and were 33% too small, but are too few for a test. No shift at a vacancy or a hydride was checked. Sites with no such form, which can be most of them, give no value. Two sites that lead to one form count once, and a quantity is over those that have it in all its methods. The methods share their atoms, so they can agree on a difference that is only the sample's scatter."], "members": [{"member": "In:Ga:Zn = 0:1:1, cooled at 10 K/ps", "note": "Over 32 values, with a standard error of about 0.08. In 3, the form leaves a lasting rearrangement of the film.", "r²SCAN": -0.1, "LAK": -0.1, "HSE06": -0.1}, {"member": "In:Ga:Zn = 1:1:1, cooled at 10 K/ps", "note": "Over 64 values, with a standard error of about 0.06. In 6, the form is shallow in r²SCAN, and may ionise in a larger cell. In 7, the form leaves a lasting rearrangement of the film.", "r²SCAN": -0.07, "LAK": -0.08, "HSE06": -0.09}, {"member": "In:Ga:Zn = 2:1:1, cooled at 10 K/ps", "note": "Over 33 values, with a standard error of about 0.06. In 4, the form leaves a lasting rearrangement of the film. In 3, the form is shallow in r²SCAN, and may ionise in a larger cell. In 1, the form lies over another that a wider search found at its site.", "r²SCAN": -0.04, "LAK": -0.06, "HSE06": -0.06}, {"member": "In:Ga:Zn = 3:1:1, cooled at 10 K/ps", "note": "Over 31 values, with a standard error of about 0.08. In 9, the form is shallow in r²SCAN, and may ionise in a larger cell. In 1, the form lies over another that a wider search found at its site. In 5, the form leaves a lasting rearrangement of the film. In 1, the form relaxes to another structure in HSE06.", "r²SCAN": 0.1, "LAK": 0.08, "HSE06": 0.08}, {"member": "In:Ga:Zn = 4:1:1, cooled at 10 K/ps", "note": "Over 25 values, with a standard error of about 0.10. In 2, the form relaxes to another structure in HSE06. In 6, the form is shallow in r²SCAN, and may ionise in a larger cell. In 3, the form leaves a lasting rearrangement of the film. In 1, the form lies over another that a wider search found at its site.", "r²SCAN": 0.09, "LAK": 0.08, "HSE06": 0.08}, {"member": "In:Ga:Zn = 10:1:1, cooled at 30 K/ps", "note": "Over 26 values, with a standard error of about 0.07. In 11, the form is shallow in r²SCAN, and may ionise in a larger cell. In 4, the form leaves a lasting rearrangement of the film. In 1, the form lies over another that a wider search found at its site. In 1, the form relaxes to another structure in HSE06.", "r²SCAN": 0.06, "LAK": 0.03, "HSE06": 0.03}], "agreement": {"margin": 0.14, "all methods": {"on_each_member's_sign": {"agree": 0, "disagree": 0, "too_close_to_tell": 6}, "on_each_pair's_order": {"agree": 4, "disagree": 0, "too_close_to_tell": 11}}, "LAK against r²SCAN": {"on_each_member's_sign": {"agree": 0, "disagree": 0, "too_close_to_tell": 6}, "on_each_pair's_order": {"agree": 4, "disagree": 0, "too_close_to_tell": 11}, "mean_difference": -0.015, "mean_absolute_difference_as_percent_of_the_mean_size": null, "mean_absolute_difference_in_changes_between_members_as_percent_of_their_mean_size": null}, "HSE06 against r²SCAN": {"on_each_member's_sign": {"agree": 0, "disagree": 0, "too_close_to_tell": 6}, "on_each_pair's_order": {"agree": 4, "disagree": 0, "too_close_to_tell": 11}, "mean_difference": -0.0167, "mean_absolute_difference_as_percent_of_the_mean_size": null, "mean_absolute_difference_in_changes_between_members_as_percent_of_their_mean_size": null}}}, {"quantity": "the mean over a film of the Zn 2p shift of a metal with a share of the trapped electrons at charge 0, with the hole, in eV", "methods_and_checks": ["Plane-wave PAW DFT in VASP 6.6.1, with the potentials In_d, Ga_d_GW, Zn, O and H, at 450 eV, in a periodic amorphous cell of about 72 metal atoms, made self-consistent at the one k-point (¼, ¼, ¼). Each run begins with a rough one in PBEsol, which in a charged cell gives a BRMIX warning, as it starts from neutral atoms. Every run is a single point at a structure that r²SCAN relaxed in our DFT code, in a cell that a learned potential had quenched. A defect's structure is a minimum from a search about one site. It needn't be the lowest there, nor its charge the stable one. The cell has one defect for about 100 O, and a uniform background cancels any charge. Its O are matched to the perfect film's by the least movement, which also names any vacant site, and a distance from the defect is from the nearest of that site and its H. r²SCAN and LAK are meta-GGAs, and HSE06 is a screened hybrid. A shift is a core electron's binding energy, as XPS sees it, less its element's mean in the perfect cell. An initial-state shift has no hole, and is that of the depth of r²SCAN's 1s level, for the metals too. A shift with the hole comes from the cost in total energy of taking an electron from one atom's O 1s, In 3d, Ga 2p or Zn 2p shell and out of the cell, while the valence electrons relax, without spin, and the atoms and the other core electrons are held. That cost less the 1s level's depth is set against its mean over eight O, or two atoms of that metal, drawn at random from the perfect cell, and the difference is added to the initial-state shift. A defect's cell is aligned with the perfect one on the levels of the half of the atoms that lie furthest from the defect. The atoms described are any hydroxyl's O, the nearest metal to any H on metal and, where electrons are trapped, the nearby metal or pair of metals whose spheres gain most s electrons in r²SCAN. Beside an H, those must also match the metals that hold the electrons in our DFT code. If that leaves no O or no metal, the most changed one is added, which is that within 4 Å whose 1s level the defect moves most, up or down. In, Ga and Zn count as bonded to O within 2.65, 2.35 and 2.5 Å, and to H within 2.45, 2.2 and 2.25, and H to O within 1.3. An initial-state shift can have the wrong sign beside a defect: in our first 450 or so defects, r²SCAN's hole added 0.4 to 1.0 eV at a hydroxyl, and took 0.3 to 1.0 eV from a metal with trapped electrons, 0.2 ± 0.1 from a hydride's metal and 0.1 ± 0.2 from an O beside a vacancy. Beside a charged defect that was alone, with no free carriers, the shifts would be roughly 0.2 eV higher for each positive charge and lower for each negative one, which can be 100% of them, and that isn't added. The few drawn atoms leave the zero of the shifts with a hole unsure by about 0.04 eV, or 8% of a shift of 0.5 eV. In five defects' cells, a cutoff of 600 eV or four k-points moved r²SCAN's shifts by at most 0.01 eV, or 2% of their mean size. Between gases, such shifts were within about 5% of those of PySCF with all electrons, though each metal had only two or three gases. No larger cell was tried, and no second code has repeated a film. Against hydroxyls' measured O 1s shifts in eight crystalline hydroxides and oxyhydroxides, r²SCAN's were 14% (0.16 eV) off on average, mostly too small, which passes our bar of 25%. LAK's and HSE06's were 12% off. In amorphous InGaZnO₄, ZnGa₂O₄ and ZnAl₂O₄, seven separations of O 1s from a metal's line, less the same in that metal's own oxide, were 92% (0.23 eV) off in r²SCAN, which misses that bar, though the sources themselves scatter by 0.1 to 0.3 eV. The shifts of metal–metal bonds in GaSe and InSe had the right sign and were 33% too small, but are too few for a test. No shift at a vacancy or a hydride was checked. Sites with no such form, which can be most of them, give no value. Two sites that lead to one form count once, and a quantity is over those that have it in all its methods. The methods share their atoms, so they can agree on a difference that is only the sample's scatter."], "members": [{"member": "In:Ga:Zn = 0:1:1, cooled at 10 K/ps", "note": "Over 21 values, with a standard error of about 0.06. In 1, the form leaves a lasting rearrangement of the film.", "r²SCAN": 0.16, "HSE06": 0.1}, {"member": "In:Ga:Zn = 1:1:1, cooled at 10 K/ps", "note": "Over 22 values, with a standard error of about 0.07. In 2, the form is shallow in r²SCAN, and may ionise in a larger cell. In 6, the form leaves a lasting rearrangement of the film.", "r²SCAN": -0.02, "LAK": -0.05, "HSE06": -0.07}, {"member": "In:Ga:Zn = 2:1:1, cooled at 10 K/ps", "note": "Over 6 values, with a standard error of about 0.14. In 2, the form is shallow in r²SCAN, and may ionise in a larger cell. In 1, the form lies over another that a wider search found at its site.", "LAK": 0.09, "HSE06": 0.08}]}, {"quantity": "the mean over a film of the Zn 2p shift of the most changed metal within 4 Å at charge +2, with the hole, in eV", "methods_and_checks": ["Plane-wave PAW DFT in VASP 6.6.1, with the potentials In_d, Ga_d_GW, Zn, O and H, at 450 eV, in a periodic amorphous cell of about 72 metal atoms, made self-consistent at the one k-point (¼, ¼, ¼). Each run begins with a rough one in PBEsol, which in a charged cell gives a BRMIX warning, as it starts from neutral atoms. Every run is a single point at a structure that r²SCAN relaxed in our DFT code, in a cell that a learned potential had quenched. A defect's structure is a minimum from a search about one site. It needn't be the lowest there, nor its charge the stable one. The cell has one defect for about 100 O, and a uniform background cancels any charge. Its O are matched to the perfect film's by the least movement, which also names any vacant site, and a distance from the defect is from the nearest of that site and its H. r²SCAN and LAK are meta-GGAs, and HSE06 is a screened hybrid. A shift is a core electron's binding energy, as XPS sees it, less its element's mean in the perfect cell. An initial-state shift has no hole, and is that of the depth of r²SCAN's 1s level, for the metals too. A shift with the hole comes from the cost in total energy of taking an electron from one atom's O 1s, In 3d, Ga 2p or Zn 2p shell and out of the cell, while the valence electrons relax, without spin, and the atoms and the other core electrons are held. That cost less the 1s level's depth is set against its mean over eight O, or two atoms of that metal, drawn at random from the perfect cell, and the difference is added to the initial-state shift. A defect's cell is aligned with the perfect one on the levels of the half of the atoms that lie furthest from the defect. The atoms described are any hydroxyl's O, the nearest metal to any H on metal and, where electrons are trapped, the nearby metal or pair of metals whose spheres gain most s electrons in r²SCAN. Beside an H, those must also match the metals that hold the electrons in our DFT code. If that leaves no O or no metal, the most changed one is added, which is that within 4 Å whose 1s level the defect moves most, up or down. In, Ga and Zn count as bonded to O within 2.65, 2.35 and 2.5 Å, and to H within 2.45, 2.2 and 2.25, and H to O within 1.3. An initial-state shift can have the wrong sign beside a defect: in our first 450 or so defects, r²SCAN's hole added 0.4 to 1.0 eV at a hydroxyl, and took 0.3 to 1.0 eV from a metal with trapped electrons, 0.2 ± 0.1 from a hydride's metal and 0.1 ± 0.2 from an O beside a vacancy. Beside a charged defect that was alone, with no free carriers, the shifts would be roughly 0.2 eV higher for each positive charge and lower for each negative one, which can be 100% of them, and that isn't added. The few drawn atoms leave the zero of the shifts with a hole unsure by about 0.04 eV, or 8% of a shift of 0.5 eV. In five defects' cells, a cutoff of 600 eV or four k-points moved r²SCAN's shifts by at most 0.01 eV, or 2% of their mean size. Between gases, such shifts were within about 5% of those of PySCF with all electrons, though each metal had only two or three gases. No larger cell was tried, and no second code has repeated a film. Against hydroxyls' measured O 1s shifts in eight crystalline hydroxides and oxyhydroxides, r²SCAN's were 14% (0.16 eV) off on average, mostly too small, which passes our bar of 25%. LAK's and HSE06's were 12% off. In amorphous InGaZnO₄, ZnGa₂O₄ and ZnAl₂O₄, seven separations of O 1s from a metal's line, less the same in that metal's own oxide, were 92% (0.23 eV) off in r²SCAN, which misses that bar, though the sources themselves scatter by 0.1 to 0.3 eV. The shifts of metal–metal bonds in GaSe and InSe had the right sign and were 33% too small, but are too few for a test. No shift at a vacancy or a hydride was checked. Sites with no such form, which can be most of them, give no value. Two sites that lead to one form count once, and a quantity is over those that have it in all its methods. The methods share their atoms, so they can agree on a difference that is only the sample's scatter."], "members": [{"member": "In:Ga:Zn = 0:1:1, cooled at 10 K/ps", "note": "Over 27 values, with a standard error of about 0.09. In 15, the form leaves a lasting rearrangement of the film. In 7, the form lies over another that a wider search found at its site.", "r²SCAN": 0.5, "LAK": 0.5, "HSE06": 0.52}, {"member": "In:Ga:Zn = 1:1:1, cooled at 10 K/ps", "note": "Over 36 values, with a standard error of about 0.07. In 8, the form lies over another that a wider search found at its site. In 9, the form leaves a lasting rearrangement of the film.", "r²SCAN": 0.5, "LAK": 0.51, "HSE06": 0.55}, {"member": "In:Ga:Zn = 2:1:1, cooled at 10 K/ps", "note": "Over 12 values, with a standard error of about 0.08. In 1, the form lies over another that a wider search found at its site. In 1, the form relaxes to another structure in HSE06. In 7, the form leaves a lasting rearrangement of the film.", "r²SCAN": 0.34, "LAK": 0.34, "HSE06": 0.36}, {"member": "In:Ga:Zn = 3:1:1, cooled at 10 K/ps", "note": "Over 8 values, with a standard error of about 0.10. In 2, the form leaves a lasting rearrangement of the film.", "r²SCAN": 0.62, "LAK": 0.63, "HSE06": 0.64}, {"member": "In:Ga:Zn = 4:1:1, cooled at 10 K/ps", "note": "Over 7 values, with a standard error of about 0.08. In 2, the form lies over another that a wider search found at its site. In 2, the form leaves a lasting rearrangement of the film.", "r²SCAN": 0.23, "LAK": 0.24, "HSE06": 0.26}, {"member": "In:Ga:Zn = 10:1:1, cooled at 30 K/ps", "note": "Over 5 values, with a standard error of about 0.11. In 2, the form leaves a lasting rearrangement of the film. In 2, the form lies over another that a wider search found at its site. In 1, the form relaxes to another structure in HSE06.", "r²SCAN": 0.37, "HSE06": 0.4}]}, {"quantity": "the mean over a film of the change from the perfect film in the mean initial-state shift of the O within 4 Å of the defect at charge +2, in eV", "methods_and_checks": ["Plane-wave PAW DFT in VASP 6.6.1, with the potentials In_d, Ga_d_GW, Zn, O and H, at 450 eV, in a periodic amorphous cell of about 72 metal atoms, made self-consistent at the one k-point (¼, ¼, ¼). Each run begins with a rough one in PBEsol, which in a charged cell gives a BRMIX warning, as it starts from neutral atoms. Every run is a single point at a structure that r²SCAN relaxed in our DFT code, in a cell that a learned potential had quenched. A defect's structure is a minimum from a search about one site. It needn't be the lowest there, nor its charge the stable one. The cell has one defect for about 100 O, and a uniform background cancels any charge. Its O are matched to the perfect film's by the least movement, which also names any vacant site, and a distance from the defect is from the nearest of that site and its H. r²SCAN and LAK are meta-GGAs, and HSE06 is a screened hybrid. A shift is a core electron's binding energy, as XPS sees it, less its element's mean in the perfect cell. An initial-state shift has no hole, and is that of the depth of r²SCAN's 1s level, for the metals too. A shift with the hole comes from the cost in total energy of taking an electron from one atom's O 1s, In 3d, Ga 2p or Zn 2p shell and out of the cell, while the valence electrons relax, without spin, and the atoms and the other core electrons are held. That cost less the 1s level's depth is set against its mean over eight O, or two atoms of that metal, drawn at random from the perfect cell, and the difference is added to the initial-state shift. A defect's cell is aligned with the perfect one on the levels of the half of the atoms that lie furthest from the defect. The atoms described are any hydroxyl's O, the nearest metal to any H on metal and, where electrons are trapped, the nearby metal or pair of metals whose spheres gain most s electrons in r²SCAN. Beside an H, those must also match the metals that hold the electrons in our DFT code. If that leaves no O or no metal, the most changed one is added, which is that within 4 Å whose 1s level the defect moves most, up or down. In, Ga and Zn count as bonded to O within 2.65, 2.35 and 2.5 Å, and to H within 2.45, 2.2 and 2.25, and H to O within 1.3. An initial-state shift can have the wrong sign beside a defect: in our first 450 or so defects, r²SCAN's hole added 0.4 to 1.0 eV at a hydroxyl, and took 0.3 to 1.0 eV from a metal with trapped electrons, 0.2 ± 0.1 from a hydride's metal and 0.1 ± 0.2 from an O beside a vacancy. Beside a charged defect that was alone, with no free carriers, the shifts would be roughly 0.2 eV higher for each positive charge and lower for each negative one, which can be 100% of them, and that isn't added. The few drawn atoms leave the zero of the shifts with a hole unsure by about 0.04 eV, or 8% of a shift of 0.5 eV. In five defects' cells, a cutoff of 600 eV or four k-points moved r²SCAN's shifts by at most 0.01 eV, or 2% of their mean size. Between gases, such shifts were within about 5% of those of PySCF with all electrons, though each metal had only two or three gases. No larger cell was tried, and no second code has repeated a film. Against hydroxyls' measured O 1s shifts in eight crystalline hydroxides and oxyhydroxides, r²SCAN's were 14% (0.16 eV) off on average, mostly too small, which passes our bar of 25%. LAK's and HSE06's were 12% off. In amorphous InGaZnO₄, ZnGa₂O₄ and ZnAl₂O₄, seven separations of O 1s from a metal's line, less the same in that metal's own oxide, were 92% (0.23 eV) off in r²SCAN, which misses that bar, though the sources themselves scatter by 0.1 to 0.3 eV. The shifts of metal–metal bonds in GaSe and InSe had the right sign and were 33% too small, but are too few for a test. No shift at a vacancy or a hydride was checked. Sites with no such form, which can be most of them, give no value. Two sites that lead to one form count once, and a quantity is over those that have it in all its methods. The methods share their atoms, so they can agree on a difference that is only the sample's scatter."], "members": [{"member": "In:Ga:Zn = 0:1:1, cooled at 10 K/ps", "note": "Over 36 values, with a standard error of about 0.02. In 19, the form leaves a lasting rearrangement of the film. In 8, the form lies over another that a wider search found at its site.", "r²SCAN": 0.2}, {"member": "In:Ga:Zn = 1:1:1, cooled at 10 K/ps", "note": "Over 71 values, with a standard error of about 0.02. In 12, the form lies over another that a wider search found at its site. In 19, the form leaves a lasting rearrangement of the film.", "r²SCAN": 0.19}, {"member": "In:Ga:Zn = 2:1:1, cooled at 10 K/ps", "note": "Over 34 values, with a standard error of about 0.02. In 4, the form lies over another that a wider search found at its site. In 1, the form relaxes to another structure in HSE06. In 16, the form leaves a lasting rearrangement of the film.", "r²SCAN": 0.17}, {"member": "In:Ga:Zn = 3:1:1, cooled at 10 K/ps", "note": "Over 34 values, with a standard error of about 0.02. In 10, the form leaves a lasting rearrangement of the film. In 1, the form relaxes to another structure in HSE06. In 5, the form lies over another that a wider search found at its site.", "r²SCAN": 0.21}, {"member": "In:Ga:Zn = 4:1:1, cooled at 10 K/ps", "note": "Over 31 values, with a standard error of about 0.02. In 14, the form leaves a lasting rearrangement of the film. In 5, the form lies over another that a wider search found at its site.", "r²SCAN": 0.21}, {"member": "In:Ga:Zn = 10:1:1, cooled at 30 K/ps", "note": "Over 33 values, with a standard error of about 0.02. In 7, the form lies over another that a wider search found at its site. In 9, the form leaves a lasting rearrangement of the film. In 2, the form relaxes to another structure in HSE06.", "r²SCAN": 0.15}]}, {"quantity": "the mean over a film of the change from the perfect film in the mean initial-state shift of the O within 4 Å of the defect at charge 0, in eV", "methods_and_checks": ["Plane-wave PAW DFT in VASP 6.6.1, with the potentials In_d, Ga_d_GW, Zn, O and H, at 450 eV, in a periodic amorphous cell of about 72 metal atoms, made self-consistent at the one k-point (¼, ¼, ¼). Each run begins with a rough one in PBEsol, which in a charged cell gives a BRMIX warning, as it starts from neutral atoms. Every run is a single point at a structure that r²SCAN relaxed in our DFT code, in a cell that a learned potential had quenched. A defect's structure is a minimum from a search about one site. It needn't be the lowest there, nor its charge the stable one. The cell has one defect for about 100 O, and a uniform background cancels any charge. Its O are matched to the perfect film's by the least movement, which also names any vacant site, and a distance from the defect is from the nearest of that site and its H. r²SCAN and LAK are meta-GGAs, and HSE06 is a screened hybrid. A shift is a core electron's binding energy, as XPS sees it, less its element's mean in the perfect cell. An initial-state shift has no hole, and is that of the depth of r²SCAN's 1s level, for the metals too. A shift with the hole comes from the cost in total energy of taking an electron from one atom's O 1s, In 3d, Ga 2p or Zn 2p shell and out of the cell, while the valence electrons relax, without spin, and the atoms and the other core electrons are held. That cost less the 1s level's depth is set against its mean over eight O, or two atoms of that metal, drawn at random from the perfect cell, and the difference is added to the initial-state shift. A defect's cell is aligned with the perfect one on the levels of the half of the atoms that lie furthest from the defect. The atoms described are any hydroxyl's O, the nearest metal to any H on metal and, where electrons are trapped, the nearby metal or pair of metals whose spheres gain most s electrons in r²SCAN. Beside an H, those must also match the metals that hold the electrons in our DFT code. If that leaves no O or no metal, the most changed one is added, which is that within 4 Å whose 1s level the defect moves most, up or down. In, Ga and Zn count as bonded to O within 2.65, 2.35 and 2.5 Å, and to H within 2.45, 2.2 and 2.25, and H to O within 1.3. An initial-state shift can have the wrong sign beside a defect: in our first 450 or so defects, r²SCAN's hole added 0.4 to 1.0 eV at a hydroxyl, and took 0.3 to 1.0 eV from a metal with trapped electrons, 0.2 ± 0.1 from a hydride's metal and 0.1 ± 0.2 from an O beside a vacancy. Beside a charged defect that was alone, with no free carriers, the shifts would be roughly 0.2 eV higher for each positive charge and lower for each negative one, which can be 100% of them, and that isn't added. The few drawn atoms leave the zero of the shifts with a hole unsure by about 0.04 eV, or 8% of a shift of 0.5 eV. In five defects' cells, a cutoff of 600 eV or four k-points moved r²SCAN's shifts by at most 0.01 eV, or 2% of their mean size. Between gases, such shifts were within about 5% of those of PySCF with all electrons, though each metal had only two or three gases. No larger cell was tried, and no second code has repeated a film. Against hydroxyls' measured O 1s shifts in eight crystalline hydroxides and oxyhydroxides, r²SCAN's were 14% (0.16 eV) off on average, mostly too small, which passes our bar of 25%. LAK's and HSE06's were 12% off. In amorphous InGaZnO₄, ZnGa₂O₄ and ZnAl₂O₄, seven separations of O 1s from a metal's line, less the same in that metal's own oxide, were 92% (0.23 eV) off in r²SCAN, which misses that bar, though the sources themselves scatter by 0.1 to 0.3 eV. The shifts of metal–metal bonds in GaSe and InSe had the right sign and were 33% too small, but are too few for a test. No shift at a vacancy or a hydride was checked. Sites with no such form, which can be most of them, give no value. Two sites that lead to one form count once, and a quantity is over those that have it in all its methods. The methods share their atoms, so they can agree on a difference that is only the sample's scatter."], "members": [{"member": "In:Ga:Zn = 0:1:1, cooled at 10 K/ps", "note": "Over 32 values, with a standard error of about 0.01. In 3, the form leaves a lasting rearrangement of the film.", "r²SCAN": -0.03}, {"member": "In:Ga:Zn = 1:1:1, cooled at 10 K/ps", "note": "Over 64 values, with a standard error of about 0.010. In 6, the form is shallow in r²SCAN, and may ionise in a larger cell. In 7, the form leaves a lasting rearrangement of the film.", "r²SCAN": 0.03}, {"member": "In:Ga:Zn = 2:1:1, cooled at 10 K/ps", "note": "Over 33 values, with a standard error of about 0.01. In 4, the form leaves a lasting rearrangement of the film. In 3, the form is shallow in r²SCAN, and may ionise in a larger cell. In 1, the form lies over another that a wider search found at its site.", "r²SCAN": 0.05}, {"member": "In:Ga:Zn = 3:1:1, cooled at 10 K/ps", "note": "Over 31 values, with a standard error of about 0.01. In 9, the form is shallow in r²SCAN, and may ionise in a larger cell. In 1, the form lies over another that a wider search found at its site. In 5, the form leaves a lasting rearrangement of the film. In 1, the form relaxes to another structure in HSE06.", "r²SCAN": 0.06}, {"member": "In:Ga:Zn = 4:1:1, cooled at 10 K/ps", "note": "Over 25 values, with a standard error of about 0.01. In 2, the form relaxes to another structure in HSE06. In 6, the form is shallow in r²SCAN, and may ionise in a larger cell. In 3, the form leaves a lasting rearrangement of the film. In 1, the form lies over another that a wider search found at its site.", "r²SCAN": 0.07}, {"member": "In:Ga:Zn = 10:1:1, cooled at 30 K/ps", "note": "Over 26 values, with a standard error of about 0.01. In 11, the form is shallow in r²SCAN, and may ionise in a larger cell. In 4, the form leaves a lasting rearrangement of the film. In 1, the form lies over another that a wider search found at its site. In 1, the form relaxes to another structure in HSE06.", "r²SCAN": 0.04}]}, {"quantity": "the mean over a film of the change from the perfect film in the number of the cell's O with an initial-state shift of over +0.8 eV at charge +2", "methods_and_checks": ["Plane-wave PAW DFT in VASP 6.6.1, with the potentials In_d, Ga_d_GW, Zn, O and H, at 450 eV, in a periodic amorphous cell of about 72 metal atoms, made self-consistent at the one k-point (¼, ¼, ¼). Each run begins with a rough one in PBEsol, which in a charged cell gives a BRMIX warning, as it starts from neutral atoms. Every run is a single point at a structure that r²SCAN relaxed in our DFT code, in a cell that a learned potential had quenched. A defect's structure is a minimum from a search about one site. It needn't be the lowest there, nor its charge the stable one. The cell has one defect for about 100 O, and a uniform background cancels any charge. Its O are matched to the perfect film's by the least movement, which also names any vacant site, and a distance from the defect is from the nearest of that site and its H. r²SCAN and LAK are meta-GGAs, and HSE06 is a screened hybrid. A shift is a core electron's binding energy, as XPS sees it, less its element's mean in the perfect cell. An initial-state shift has no hole, and is that of the depth of r²SCAN's 1s level, for the metals too. A shift with the hole comes from the cost in total energy of taking an electron from one atom's O 1s, In 3d, Ga 2p or Zn 2p shell and out of the cell, while the valence electrons relax, without spin, and the atoms and the other core electrons are held. That cost less the 1s level's depth is set against its mean over eight O, or two atoms of that metal, drawn at random from the perfect cell, and the difference is added to the initial-state shift. A defect's cell is aligned with the perfect one on the levels of the half of the atoms that lie furthest from the defect. The atoms described are any hydroxyl's O, the nearest metal to any H on metal and, where electrons are trapped, the nearby metal or pair of metals whose spheres gain most s electrons in r²SCAN. Beside an H, those must also match the metals that hold the electrons in our DFT code. If that leaves no O or no metal, the most changed one is added, which is that within 4 Å whose 1s level the defect moves most, up or down. In, Ga and Zn count as bonded to O within 2.65, 2.35 and 2.5 Å, and to H within 2.45, 2.2 and 2.25, and H to O within 1.3. An initial-state shift can have the wrong sign beside a defect: in our first 450 or so defects, r²SCAN's hole added 0.4 to 1.0 eV at a hydroxyl, and took 0.3 to 1.0 eV from a metal with trapped electrons, 0.2 ± 0.1 from a hydride's metal and 0.1 ± 0.2 from an O beside a vacancy. Beside a charged defect that was alone, with no free carriers, the shifts would be roughly 0.2 eV higher for each positive charge and lower for each negative one, which can be 100% of them, and that isn't added. The few drawn atoms leave the zero of the shifts with a hole unsure by about 0.04 eV, or 8% of a shift of 0.5 eV. In five defects' cells, a cutoff of 600 eV or four k-points moved r²SCAN's shifts by at most 0.01 eV, or 2% of their mean size. Between gases, such shifts were within about 5% of those of PySCF with all electrons, though each metal had only two or three gases. No larger cell was tried, and no second code has repeated a film. Against hydroxyls' measured O 1s shifts in eight crystalline hydroxides and oxyhydroxides, r²SCAN's were 14% (0.16 eV) off on average, mostly too small, which passes our bar of 25%. LAK's and HSE06's were 12% off. In amorphous InGaZnO₄, ZnGa₂O₄ and ZnAl₂O₄, seven separations of O 1s from a metal's line, less the same in that metal's own oxide, were 92% (0.23 eV) off in r²SCAN, which misses that bar, though the sources themselves scatter by 0.1 to 0.3 eV. The shifts of metal–metal bonds in GaSe and InSe had the right sign and were 33% too small, but are too few for a test. No shift at a vacancy or a hydride was checked. Sites with no such form, which can be most of them, give no value. Two sites that lead to one form count once, and a quantity is over those that have it in all its methods. The methods share their atoms, so they can agree on a difference that is only the sample's scatter."], "members": [{"member": "In:Ga:Zn = 0:1:1, cooled at 10 K/ps", "note": "Over 36 values, with a standard error of about 0.31. In 19, the form leaves a lasting rearrangement of the film. In 8, the form lies over another that a wider search found at its site.", "r²SCAN": 2.22}, {"member": "In:Ga:Zn = 1:1:1, cooled at 10 K/ps", "note": "Over 71 values, with a standard error of about 0.15. In 12, the form lies over another that a wider search found at its site. In 19, the form leaves a lasting rearrangement of the film.", "r²SCAN": 1.42}, {"member": "In:Ga:Zn = 2:1:1, cooled at 10 K/ps", "note": "Over 34 values, with a standard error of about 0.24. In 4, the form lies over another that a wider search found at its site. In 1, the form relaxes to another structure in HSE06. In 16, the form leaves a lasting rearrangement of the film.", "r²SCAN": 1.26}, {"member": "In:Ga:Zn = 3:1:1, cooled at 10 K/ps", "note": "Over 34 values, with a standard error of about 0.20. In 10, the form leaves a lasting rearrangement of the film. In 1, the form relaxes to another structure in HSE06. In 5, the form lies over another that a wider search found at its site.", "r²SCAN": 0.85}, {"member": "In:Ga:Zn = 4:1:1, cooled at 10 K/ps", "note": "Over 31 values, with a standard error of about 0.20. In 14, the form leaves a lasting rearrangement of the film. In 5, the form lies over another that a wider search found at its site.", "r²SCAN": 0.55}, {"member": "In:Ga:Zn = 10:1:1, cooled at 30 K/ps", "note": "Over 33 values, with a standard error of about 0.17. In 7, the form lies over another that a wider search found at its site. In 9, the form leaves a lasting rearrangement of the film. In 2, the form relaxes to another structure in HSE06.", "r²SCAN": 0.36}]}, {"quantity": "the mean over a film of the change from the perfect film in the number of the cell's O with an initial-state shift of over +0.8 eV at charge 0", "methods_and_checks": ["Plane-wave PAW DFT in VASP 6.6.1, with the potentials In_d, Ga_d_GW, Zn, O and H, at 450 eV, in a periodic amorphous cell of about 72 metal atoms, made self-consistent at the one k-point (¼, ¼, ¼). Each run begins with a rough one in PBEsol, which in a charged cell gives a BRMIX warning, as it starts from neutral atoms. Every run is a single point at a structure that r²SCAN relaxed in our DFT code, in a cell that a learned potential had quenched. A defect's structure is a minimum from a search about one site. It needn't be the lowest there, nor its charge the stable one. The cell has one defect for about 100 O, and a uniform background cancels any charge. Its O are matched to the perfect film's by the least movement, which also names any vacant site, and a distance from the defect is from the nearest of that site and its H. r²SCAN and LAK are meta-GGAs, and HSE06 is a screened hybrid. A shift is a core electron's binding energy, as XPS sees it, less its element's mean in the perfect cell. An initial-state shift has no hole, and is that of the depth of r²SCAN's 1s level, for the metals too. A shift with the hole comes from the cost in total energy of taking an electron from one atom's O 1s, In 3d, Ga 2p or Zn 2p shell and out of the cell, while the valence electrons relax, without spin, and the atoms and the other core electrons are held. That cost less the 1s level's depth is set against its mean over eight O, or two atoms of that metal, drawn at random from the perfect cell, and the difference is added to the initial-state shift. A defect's cell is aligned with the perfect one on the levels of the half of the atoms that lie furthest from the defect. The atoms described are any hydroxyl's O, the nearest metal to any H on metal and, where electrons are trapped, the nearby metal or pair of metals whose spheres gain most s electrons in r²SCAN. Beside an H, those must also match the metals that hold the electrons in our DFT code. If that leaves no O or no metal, the most changed one is added, which is that within 4 Å whose 1s level the defect moves most, up or down. In, Ga and Zn count as bonded to O within 2.65, 2.35 and 2.5 Å, and to H within 2.45, 2.2 and 2.25, and H to O within 1.3. An initial-state shift can have the wrong sign beside a defect: in our first 450 or so defects, r²SCAN's hole added 0.4 to 1.0 eV at a hydroxyl, and took 0.3 to 1.0 eV from a metal with trapped electrons, 0.2 ± 0.1 from a hydride's metal and 0.1 ± 0.2 from an O beside a vacancy. Beside a charged defect that was alone, with no free carriers, the shifts would be roughly 0.2 eV higher for each positive charge and lower for each negative one, which can be 100% of them, and that isn't added. The few drawn atoms leave the zero of the shifts with a hole unsure by about 0.04 eV, or 8% of a shift of 0.5 eV. In five defects' cells, a cutoff of 600 eV or four k-points moved r²SCAN's shifts by at most 0.01 eV, or 2% of their mean size. Between gases, such shifts were within about 5% of those of PySCF with all electrons, though each metal had only two or three gases. No larger cell was tried, and no second code has repeated a film. Against hydroxyls' measured O 1s shifts in eight crystalline hydroxides and oxyhydroxides, r²SCAN's were 14% (0.16 eV) off on average, mostly too small, which passes our bar of 25%. LAK's and HSE06's were 12% off. In amorphous InGaZnO₄, ZnGa₂O₄ and ZnAl₂O₄, seven separations of O 1s from a metal's line, less the same in that metal's own oxide, were 92% (0.23 eV) off in r²SCAN, which misses that bar, though the sources themselves scatter by 0.1 to 0.3 eV. The shifts of metal–metal bonds in GaSe and InSe had the right sign and were 33% too small, but are too few for a test. No shift at a vacancy or a hydride was checked. Sites with no such form, which can be most of them, give no value. Two sites that lead to one form count once, and a quantity is over those that have it in all its methods. The methods share their atoms, so they can agree on a difference that is only the sample's scatter."], "members": [{"member": "In:Ga:Zn = 0:1:1, cooled at 10 K/ps", "note": "Over 32 values, with a standard error of about 0.16. In 3, the form leaves a lasting rearrangement of the film.", "r²SCAN": 0.09}, {"member": "In:Ga:Zn = 1:1:1, cooled at 10 K/ps", "note": "Over 64 values, with a standard error of about 0.12. In 6, the form is shallow in r²SCAN, and may ionise in a larger cell. In 7, the form leaves a lasting rearrangement of the film.", "r²SCAN": 0.38}, {"member": "In:Ga:Zn = 2:1:1, cooled at 10 K/ps", "note": "Over 33 values, with a standard error of about 0.12. In 4, the form leaves a lasting rearrangement of the film. In 3, the form is shallow in r²SCAN, and may ionise in a larger cell. In 1, the form lies over another that a wider search found at its site.", "r²SCAN": 0.12}, {"member": "In:Ga:Zn = 3:1:1, cooled at 10 K/ps", "note": "Over 31 values, with a standard error of about 0.19. In 9, the form is shallow in r²SCAN, and may ionise in a larger cell. In 1, the form lies over another that a wider search found at its site. In 5, the form leaves a lasting rearrangement of the film. In 1, the form relaxes to another structure in HSE06.", "r²SCAN": -0.03}, {"member": "In:Ga:Zn = 4:1:1, cooled at 10 K/ps", "note": "Over 25 values, with a standard error of about 0.11. In 2, the form relaxes to another structure in HSE06. In 6, the form is shallow in r²SCAN, and may ionise in a larger cell. In 3, the form leaves a lasting rearrangement of the film. In 1, the form lies over another that a wider search found at its site.", "r²SCAN": 0.12}, {"member": "In:Ga:Zn = 10:1:1, cooled at 30 K/ps", "note": "Over 26 values, with a standard error of about 0.14. In 11, the form is shallow in r²SCAN, and may ionise in a larger cell. In 4, the form leaves a lasting rearrangement of the film. In 1, the form lies over another that a wider search found at its site. In 1, the form relaxes to another structure in HSE06.", "r²SCAN": -0.08}]}, {"quantity": "the mean over a film of the In 3d shift of a metal with a share of the trapped electrons at charge 0, with the hole, in eV", "methods_and_checks": ["Plane-wave PAW DFT in VASP 6.6.1, with the potentials In_d, Ga_d_GW, Zn, O and H, at 450 eV, in a periodic amorphous cell of about 72 metal atoms, made self-consistent at the one k-point (¼, ¼, ¼). Each run begins with a rough one in PBEsol, which in a charged cell gives a BRMIX warning, as it starts from neutral atoms. Every run is a single point at a structure that r²SCAN relaxed in our DFT code, in a cell that a learned potential had quenched. A defect's structure is a minimum from a search about one site. It needn't be the lowest there, nor its charge the stable one. The cell has one defect for about 100 O, and a uniform background cancels any charge. Its O are matched to the perfect film's by the least movement, which also names any vacant site, and a distance from the defect is from the nearest of that site and its H. r²SCAN and LAK are meta-GGAs, and HSE06 is a screened hybrid. A shift is a core electron's binding energy, as XPS sees it, less its element's mean in the perfect cell. An initial-state shift has no hole, and is that of the depth of r²SCAN's 1s level, for the metals too. A shift with the hole comes from the cost in total energy of taking an electron from one atom's O 1s, In 3d, Ga 2p or Zn 2p shell and out of the cell, while the valence electrons relax, without spin, and the atoms and the other core electrons are held. That cost less the 1s level's depth is set against its mean over eight O, or two atoms of that metal, drawn at random from the perfect cell, and the difference is added to the initial-state shift. A defect's cell is aligned with the perfect one on the levels of the half of the atoms that lie furthest from the defect. The atoms described are any hydroxyl's O, the nearest metal to any H on metal and, where electrons are trapped, the nearby metal or pair of metals whose spheres gain most s electrons in r²SCAN. Beside an H, those must also match the metals that hold the electrons in our DFT code. If that leaves no O or no metal, the most changed one is added, which is that within 4 Å whose 1s level the defect moves most, up or down. In, Ga and Zn count as bonded to O within 2.65, 2.35 and 2.5 Å, and to H within 2.45, 2.2 and 2.25, and H to O within 1.3. An initial-state shift can have the wrong sign beside a defect: in our first 450 or so defects, r²SCAN's hole added 0.4 to 1.0 eV at a hydroxyl, and took 0.3 to 1.0 eV from a metal with trapped electrons, 0.2 ± 0.1 from a hydride's metal and 0.1 ± 0.2 from an O beside a vacancy. Beside a charged defect that was alone, with no free carriers, the shifts would be roughly 0.2 eV higher for each positive charge and lower for each negative one, which can be 100% of them, and that isn't added. The few drawn atoms leave the zero of the shifts with a hole unsure by about 0.04 eV, or 8% of a shift of 0.5 eV. In five defects' cells, a cutoff of 600 eV or four k-points moved r²SCAN's shifts by at most 0.01 eV, or 2% of their mean size. Between gases, such shifts were within about 5% of those of PySCF with all electrons, though each metal had only two or three gases. No larger cell was tried, and no second code has repeated a film. Against hydroxyls' measured O 1s shifts in eight crystalline hydroxides and oxyhydroxides, r²SCAN's were 14% (0.16 eV) off on average, mostly too small, which passes our bar of 25%. LAK's and HSE06's were 12% off. In amorphous InGaZnO₄, ZnGa₂O₄ and ZnAl₂O₄, seven separations of O 1s from a metal's line, less the same in that metal's own oxide, were 92% (0.23 eV) off in r²SCAN, which misses that bar, though the sources themselves scatter by 0.1 to 0.3 eV. The shifts of metal–metal bonds in GaSe and InSe had the right sign and were 33% too small, but are too few for a test. No shift at a vacancy or a hydride was checked. Sites with no such form, which can be most of them, give no value. Two sites that lead to one form count once, and a quantity is over those that have it in all its methods. The methods share their atoms, so they can agree on a difference that is only the sample's scatter."], "members": [{"member": "In:Ga:Zn = 1:1:1, cooled at 10 K/ps", "note": "Over 50 values, with a standard error of about 0.04. In 3, the form is shallow in r²SCAN, and may ionise in a larger cell. In 3, the form leaves a lasting rearrangement of the film.", "r²SCAN": -0.34, "LAK": -0.35, "HSE06": -0.4}, {"member": "In:Ga:Zn = 2:1:1, cooled at 10 K/ps", "note": "Over 35 values, with a standard error of about 0.04. In 7, the form leaves a lasting rearrangement of the film. In 3, the form is shallow in r²SCAN, and may ionise in a larger cell. In 1, the form lies over another that a wider search found at its site.", "r²SCAN": -0.28, "LAK": -0.3, "HSE06": -0.33}, {"member": "In:Ga:Zn = 3:1:1, cooled at 10 K/ps", "note": "Over 39 values, with a standard error of about 0.04. In 9, the form is shallow in r²SCAN, and may ionise in a larger cell. In 1, the form lies over another that a wider search found at its site. In 7, the form leaves a lasting rearrangement of the film. In 2, the form relaxes to another structure in HSE06.", "r²SCAN": -0.24, "LAK": -0.26, "HSE06": -0.3}, {"member": "In:Ga:Zn = 4:1:1, cooled at 10 K/ps", "note": "Over 36 values, with a standard error of about 0.04. In 2, the form relaxes to another structure in HSE06. In 10, the form is shallow in r²SCAN, and may ionise in a larger cell. In 6, the form leaves a lasting rearrangement of the film.", "r²SCAN": -0.24, "LAK": -0.27, "HSE06": -0.3}, {"member": "In:Ga:Zn = 10:1:1, cooled at 30 K/ps", "note": "Over 42 values, with a standard error of about 0.04. In 18, the form is shallow in r²SCAN, and may ionise in a larger cell. In 6, the form leaves a lasting rearrangement of the film. In 2, the form lies over another that a wider search found at its site.", "r²SCAN": -0.26, "LAK": -0.29, "HSE06": -0.32}], "agreement": {"margin": 0.06, "all methods": {"on_each_member's_sign": {"agree": 5, "disagree": 0}, "on_each_pair's_order": {"agree": 2, "disagree": 0, "too_close_to_tell": 8}}, "LAK against r²SCAN": {"on_each_member's_sign": {"agree": 5, "disagree": 0}, "on_each_pair's_order": {"agree": 2, "disagree": 0, "too_close_to_tell": 8}, "mean_difference": -0.022, "mean_absolute_difference_as_percent_of_the_mean_size": 8.1, "mean_absolute_difference_in_changes_between_members_as_percent_of_their_mean_size": null}, "HSE06 against r²SCAN": {"on_each_member's_sign": {"agree": 5, "disagree": 0}, "on_each_pair's_order": {"agree": 3, "disagree": 0, "too_close_to_tell": 7}, "mean_difference": -0.058, "mean_absolute_difference_as_percent_of_the_mean_size": 21.3, "mean_absolute_difference_in_changes_between_members_as_percent_of_their_mean_size": null}}}, {"quantity": "the mean over a film of the In 3d shift of the most changed metal within 4 Å at charge +2, with the hole, in eV", "methods_and_checks": ["Plane-wave PAW DFT in VASP 6.6.1, with the potentials In_d, Ga_d_GW, Zn, O and H, at 450 eV, in a periodic amorphous cell of about 72 metal atoms, made self-consistent at the one k-point (¼, ¼, ¼). Each run begins with a rough one in PBEsol, which in a charged cell gives a BRMIX warning, as it starts from neutral atoms. Every run is a single point at a structure that r²SCAN relaxed in our DFT code, in a cell that a learned potential had quenched. A defect's structure is a minimum from a search about one site. It needn't be the lowest there, nor its charge the stable one. The cell has one defect for about 100 O, and a uniform background cancels any charge. Its O are matched to the perfect film's by the least movement, which also names any vacant site, and a distance from the defect is from the nearest of that site and its H. r²SCAN and LAK are meta-GGAs, and HSE06 is a screened hybrid. A shift is a core electron's binding energy, as XPS sees it, less its element's mean in the perfect cell. An initial-state shift has no hole, and is that of the depth of r²SCAN's 1s level, for the metals too. A shift with the hole comes from the cost in total energy of taking an electron from one atom's O 1s, In 3d, Ga 2p or Zn 2p shell and out of the cell, while the valence electrons relax, without spin, and the atoms and the other core electrons are held. That cost less the 1s level's depth is set against its mean over eight O, or two atoms of that metal, drawn at random from the perfect cell, and the difference is added to the initial-state shift. A defect's cell is aligned with the perfect one on the levels of the half of the atoms that lie furthest from the defect. The atoms described are any hydroxyl's O, the nearest metal to any H on metal and, where electrons are trapped, the nearby metal or pair of metals whose spheres gain most s electrons in r²SCAN. Beside an H, those must also match the metals that hold the electrons in our DFT code. If that leaves no O or no metal, the most changed one is added, which is that within 4 Å whose 1s level the defect moves most, up or down. In, Ga and Zn count as bonded to O within 2.65, 2.35 and 2.5 Å, and to H within 2.45, 2.2 and 2.25, and H to O within 1.3. An initial-state shift can have the wrong sign beside a defect: in our first 450 or so defects, r²SCAN's hole added 0.4 to 1.0 eV at a hydroxyl, and took 0.3 to 1.0 eV from a metal with trapped electrons, 0.2 ± 0.1 from a hydride's metal and 0.1 ± 0.2 from an O beside a vacancy. Beside a charged defect that was alone, with no free carriers, the shifts would be roughly 0.2 eV higher for each positive charge and lower for each negative one, which can be 100% of them, and that isn't added. The few drawn atoms leave the zero of the shifts with a hole unsure by about 0.04 eV, or 8% of a shift of 0.5 eV. In five defects' cells, a cutoff of 600 eV or four k-points moved r²SCAN's shifts by at most 0.01 eV, or 2% of their mean size. Between gases, such shifts were within about 5% of those of PySCF with all electrons, though each metal had only two or three gases. No larger cell was tried, and no second code has repeated a film. Against hydroxyls' measured O 1s shifts in eight crystalline hydroxides and oxyhydroxides, r²SCAN's were 14% (0.16 eV) off on average, mostly too small, which passes our bar of 25%. LAK's and HSE06's were 12% off. In amorphous InGaZnO₄, ZnGa₂O₄ and ZnAl₂O₄, seven separations of O 1s from a metal's line, less the same in that metal's own oxide, were 92% (0.23 eV) off in r²SCAN, which misses that bar, though the sources themselves scatter by 0.1 to 0.3 eV. The shifts of metal–metal bonds in GaSe and InSe had the right sign and were 33% too small, but are too few for a test. No shift at a vacancy or a hydride was checked. Sites with no such form, which can be most of them, give no value. Two sites that lead to one form count once, and a quantity is over those that have it in all its methods. The methods share their atoms, so they can agree on a difference that is only the sample's scatter."], "members": [{"member": "In:Ga:Zn = 1:1:1, cooled at 10 K/ps", "note": "Over 24 values, with a standard error of about 0.05. In 5, the form leaves a lasting rearrangement of the film. In 3, the form lies over another that a wider search found at its site.", "r²SCAN": 0.41, "LAK": 0.41, "HSE06": 0.46}, {"member": "In:Ga:Zn = 2:1:1, cooled at 10 K/ps", "note": "Over 17 values, with a standard error of about 0.09. In 6, the form leaves a lasting rearrangement of the film. In 1, the form lies over another that a wider search found at its site.", "r²SCAN": 0.4, "LAK": 0.41, "HSE06": 0.45}, {"member": "In:Ga:Zn = 3:1:1, cooled at 10 K/ps", "note": "Over 23 values, with a standard error of about 0.06. In 8, the form leaves a lasting rearrangement of the film. In 1, the form relaxes to another structure in HSE06. In 5, the form lies over another that a wider search found at its site.", "r²SCAN": 0.49, "LAK": 0.49, "HSE06": 0.54}, {"member": "In:Ga:Zn = 4:1:1, cooled at 10 K/ps", "note": "Over 22 values, with a standard error of about 0.08. In 12, the form leaves a lasting rearrangement of the film. In 3, the form lies over another that a wider search found at its site.", "HSE06": 0.47}, {"member": "In:Ga:Zn = 10:1:1, cooled at 30 K/ps", "note": "Over 26 values, with a standard error of about 0.06. In 4, the form lies over another that a wider search found at its site. In 6, the form leaves a lasting rearrangement of the film. In 1, the form relaxes to another structure in HSE06.", "r²SCAN": 0.35, "LAK": 0.35, "HSE06": 0.38}]}]}